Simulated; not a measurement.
{"formula": "C10H6Te2", "space_group": "P-1", "property": "effective masses", "method": {"name": "r²SCAN+rVV10 without spin–orbit coupling or phonons, as the bare bands' conductivity masses, averaged over each edge's carriers at 300 K", "program": "The DFT code and BoltzTraP2 26.3.1", "known_error": "We have no test on crystals of molecules, whose masses depend strongly on the functional, and whose real carriers often hop as small polarons."}, "notes": ["A carrier's mass is the harmonic mean over directions.", "The distance to the next band is the least at one k-point, among the states within 0.1 eV of the edge.", "Coordinates of k are in the reciprocal axes of the conventional cell.", "The remaining notes are on the crystal's structure and ground state.", "In a crystal of molecules, the gap in r²SCAN+rVV10 was typically 35 to 45% narrower than by G₀W₀ in our tests."], "values": {"electron_mass_mₑ": 2.1, "electron_masses_by_direction_mₑ": {"at 18° from a": 1.1, "at 18° from the normal to the ac plane": 2.5, "at 4° from the normal to the ab plane": 9.2}, "electron_density_of_states_mass_mₑ": 2.3, "effective_density_of_conduction_states_at_300_K_per_cm3": 8.7e+19, "conduction_bottom_at": "zone-boundary point k = (0, 0, 0.5)", "distance_to_the_next_conduction_band_eV": 0.3, "hole_mass_mₑ": 2.7, "hole_masses_by_direction_mₑ": {"at 16° from the normal to the ac plane": 1.7, "at 15° from c": 3.2, "at 10° from the normal to the bc plane": 4.7}, "hole_density_of_states_mass_mₑ": 4.1, "effective_density_of_valence_states_at_300_K_per_cm3": 2.1e+20, "valence_top_at": "near k = (−0.38, 0.02, 0.08)", "distance_to_the_next_valence_band_eV": 0.02}, "structure": {"cell": {"a": 5.721, "b": 7.903, "c": 10.282, "alpha": 96.49, "beta": 102.89, "gamma": 90.95}, "sites": [["C", "2i", 0.0976, 0.0756, 0.1292], ["C", "2i", 0.1277, 0.0159, 0.8994], ["C", "2i", 0.1292, 0.9467, 0.6668], ["C", "2i", 0.2234, 0.0923, 0.0308], ["C", "2i", 0.2418, 0.0248, 0.789], ["C", "2i", 0.2676, 0.6547, 0.1979], ["C", "2i", 0.2739, 0.5694, 0.9557], ["C", "2i", 0.3766, 0.5777, 0.0937], ["C", "2i", 0.3876, 0.6557, 0.327], ["C", "2i", 0.3958, 0.4932, 0.8641], ["H", "2i", 0.0935, 0.7103, 0.1722], ["H", "2i", 0.1004, 0.6233, 0.9232], ["H", "2i", 0.1964, 0.9438, 0.5763], ["H", "2i", 0.3241, 0.7085, 0.4139], ["H", "2i", 0.3942, 0.1636, 0.0528], ["H", "2i", 0.4141, 0.0929, 0.8043], ["Te", "2i", 0.1972, 0.1713, 0.3324], ["Te", "2i", 0.2874, 0.4632, 0.6545]], "relaxed_in": "r²SCAN+rVV10", "starting_structure": "a measured one from the Crystallography Open Database"}, "ground_state": {"method": "r²SCAN+rVV10", "program": "dft", "energy_above_hull_meV_per_atom": 300, "magnetic_order": "none"}, "run_times": {"this_property": ["r²SCAN+rVV10 single point with band energies, 6 runs (36 atoms, 24 k-points): from 13 s (bands at 1 k-point) to 72 s (bands at 273 k-points) on 16 vCPUs, summing to 3.6 min.", "BoltzTraP2, band interpolation and Boltzmann transport (36 atoms, 4 bands, 591 irreducible k-points): 7 s on 4 vCPUs (AMD EPYC).", "Together these used 58 vCPU-minutes."]}}